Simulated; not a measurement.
{"formula": "HfNiSn", "space_group": "F-43m", "property": "relaxed structure and ground state", "method": {"name": "r²SCAN", "program": "VASP 6.6.1", "in_general": "The crystal is relaxed with density functional theory in VASP, a plane-wave PAW code, using r²SCAN, a meta-GGA functional, with spin. DFT starts from a learned potential's guess (PET-MAD or PET-OMat) where that lies near the starting structure, and from the starting structure too where the guess goes far. A few collinear magnetic orders are tried wherever a moment survives, and the relaxation keeps the starting symmetry unless such an order lowers it. All this is at 0 K, for perfectly ordered crystals, without zero-point energy, spin–orbit coupling, a Hubbard U or long-range dispersion forces. VASP gives the energies, forces and stresses, and our own optimiser moves the atoms and the cell, with the stress corrected for the finite cutoff.", "caveats": ["In tests, the formation energies of hafnium's oxides and nitrides differed by up to 0.07 eV per atom between programs that used the same functional."]}, "structure": {"cell": {"a": 6.07}, "sites": [["Hf", "4a", 0, 0, 0], ["Ni", "4c", 0.25, 0.25, 0.25], ["Sn", "4b", 0.5, 0.5, 0.5]], "relaxed_in": "r²SCAN", "starting_structure": "a calculated one from the Materials Project", "before_relaxation": {"space_group": "F-43m", "cell": {"a": 6.069}, "sites": [["Hf", "4a", 0, 0, 0], ["Ni", "4c", 0.25, 0.25, 0.25], ["Sn", "4b", 0.5, 0.5, 0.5]]}}, "values": {"volume_Å3_per_atom": 18.64, "density_g_per_cm3": 10.57, "formation_energy_eV_per_atom": -0.687, "cohesive_energy_eV_per_atom": 5.45, "band_gap_eV": 0.51, "least_direct_gap_eV": 1.41, "magnetic_order": "none"}, "notes_on_the_results": {"notes": ["Relaxed HfNiSn: space group F-43m, 3 atoms in the primitive cell, 18.64 Å³ per atom, 10.57 g/cm³", "Neighbours: Hf has 4 Ni at 2.63 Å and 6 Sn at 3.04 Å. Ni has 4 Sn at 2.63 Å and 4 Hf at 2.63 Å. Sn has 4 Ni at 2.63 Å and 6 Hf at 3.04 Å.", "Formation energy: −0.687 eV per atom, from hcp Hf (space group P6_3/mmc), ferromagnetic fcc Ni (space group Fm-3m) and grey Sn (space group Fd-3m).", "Cohesive energy: 5.45 eV per atom, from free atoms. The elements' own are Hf 6.43, Ni 4.63, Sn 3.22. These all leave out spin–orbit coupling, which usually lowers a free atom's energy more than a bound one's, and so would probably lower the crystal's cohesive energy.", "Magnetism: no moments survive from a start with parallel spins.", "Band gap (r²SCAN): 0.51 eV, indirect, from Γ to X. The least direct gap is 1.41 eV, at X."]}, "run_times": {"this_calculation": ["VASP, r²SCAN single point, 3 runs (3 atoms): from 42 s (5×5×5 k-mesh, spin-polarised, light settings) to 58 s (7×7×7 k-mesh) on 4 vCPUs (Intel Xeon), summing to 2.5 min.", "The learned potential PET-OMat, finite-difference Hessian to precondition DFT's relaxation (3 atoms): 11 s on 4 vCPUs (AMD EPYC).", "VASP, r²SCAN relaxation (3 atoms, 6×6×6 k-mesh, 2 steps): 73 s on 4 vCPUs (Intel Xeon).", "VASP, r²SCAN single point with band energies (3 atoms, 7×7×7 k-mesh, bands at 90 k-points): 1.7 min on 4 vCPUs (Intel Xeon).", "Together these used 23 vCPU-minutes."]}}